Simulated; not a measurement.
{"formula": "Li2TlBr3", "space_group": "P-4m2", "property": "band gap", "method": {"name": "HSE06, without phonons or spin–orbit coupling, but for the values that name the coupling", "program": "dft", "known_error": "In our tests on ten halides of Tl or Pb, HSE06 without spin–orbit coupling missed the measured gap by 0.3 eV on average, either way."}, "notes": ["HSE06's band edges were sought on its k-mesh, at points where the ground state's bands lie at or near their edges, and where its own levels pointed to a narrower gap. So a place that symmetry doesn't fix is usually taken from those bands, and is only rough.", "The change that spin–orbit coupling makes to the gap is from HSE06 made self-consistent with it.", "In our tests on five halides of Tl or Pb, HSE06's gap with the coupling was 0.4 to 1.0 eV narrower than the measured one.", "Coordinates of k are in the reciprocal axes of the conventional cell."], "structure": {"cell": {"a": 4.006, "c": 9.94}, "sites": [["Li", "2g", 0, 0.5, 0.3503], ["Tl", "1a", 0, 0, 0], ["Br", "1d", 0, 0, 0.5], ["Br", "2f", 0.5, 0.5, 0.1949]], "relaxed_in": "r²SCAN+rVV10", "starting_structure": "a calculated one, made by putting other elements into a structure from the Materials Project or the Crystallography Open Database and relaxing it with the learned potential PET-OMat"}, "values": {"band_gap_eV": 4.22, "gap_type": "indirect", "valence_top_at": "near k = (0.17, 0.17, 0)", "conduction_bottom_at": "Z", "least_direct_gap_eV": 4.51, "least_direct_gap_at": "Z", "band_gap_with_spin_orbit_eV": 3.82, "least_direct_gap_with_spin_orbit_eV": 4.26}, "ground_state": {"method": "r²SCAN+rVV10", "program": "dft", "energy_above_hull_meV_per_atom": 24, "band_gap_eV": 3.74, "band_gap_with_spin_orbit_eV": 3.27, "magnetic_order": "none"}, "run_times": {"this_property": ["HSE06 single point with band energies, 2 runs (6 atoms): 8 s (36 k-points, bands at 5 k-points) and 11 s (32 k-points, bands at 2 k-points) on 16 vCPUs (Intel Xeon).", "HSE06+SOC single point with band energies (6 atoms, 32 k-points, bands at 2 k-points): 66 s on 16 vCPUs (Intel Xeon).", "Together these used 23 vCPU-minutes."]}}